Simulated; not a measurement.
{"formula": "Li5AsS4Br2", "space_group": "Amm2", "property": "band gap", "method": {"name": "HSE06, without phonons or spin–orbit coupling, but for the values that name the coupling", "program": "dft", "known_error": "In our tests on 150 semiconductors to which it gave 1 to 4 eV, HSE06 missed the measured gap by 0.3 eV on average, and was up to about 1 eV too narrow in ionic ones."}, "notes": ["Coordinates of k are in the reciprocal axes of the conventional cell."], "values": {"band_gap_eV": 3.22, "gap_type": "indirect", "valence_top_at": "zone-boundary point k = (0.5, 1, 0)", "conduction_bottom_at": "zone-boundary point k = (0, 1, 0)", "least_direct_gap_eV": 3.31, "least_direct_gap_at": "zone-boundary point k = (0, 1, 0)", "band_gap_with_spin_orbit_eV": 3.22}, "structure": {"cell": {"a": 7.452, "b": 10.695, "c": 6.162}, "sites": [["Li", "2a", 0, 0, 0], ["Li", "8f", 0.2653, 0.1888, 0.48], ["As", "2b", 0.5, 0, 0.0268], ["S", "4c", 0.265, 0, 0.2372], ["S", "4e", 0.5, 0.166, 0.8193], ["Br", "4d", 0, 0.1729, 0.7343]], "relaxed_in": "r²SCAN", "starting_structure": "a calculated one, made by putting other elements into a structure from the Materials Project or the Crystallography Open Database and relaxing it with the learned potential PET-OMat"}, "ground_state": {"method": "r²SCAN", "program": "dft", "energy_above_hull_meV_per_atom": 24, "band_gap_eV": 2.42, "magnetic_order": "none"}, "notes_on_the_results": {"notes": ["Spin–orbit coupling doesn't change the gap in r²SCAN on this structure, and so is taken not to change HSE06's."]}, "run_times": {"this_property": ["HSE06 single point with band energies (12 atoms, 45 k-points, bands at 6 k-points): 22 s on 16 vCPUs (Intel Xeon).", "r²SCAN+SOC single point with band energies (12 atoms, 45 k-points, with a search for the band edges over many further k-points): 83 s on 16 vCPUs (Intel Xeon).", "Together these used 28 vCPU-minutes.", "Of these, the runs added for a study of the band edges with spin–orbit coupling (methods run: r²SCAN+SOC) used 22 vCPU-minutes.", "A calculation may also rest on runs that weren't added for it."]}}